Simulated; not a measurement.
{"formula": "PdPt9Sn2", "space_group": "P4/mmm", "property": "relaxed structure and formation energy", "method": {"name": "r²SCAN", "program": "our DFT code", "known_error": "On alloys and other crystals with few anions or none in our tests, it missed measured formation enthalpies by 0.05 eV per atom and volumes by 1.5% on average. Its competing phases and elements may have used any of our builds. Put on one zero, their energies agreed within 0.13 meV per atom in nine of ten, but about one magnetic run in fifty ended in another state."}, "notes": ["A learned potential took the relaxation's first steps, and DFT finished it. No distortion of lower symmetry was looked for, except any that an order of spins or orbitals brings, so the crystal may be unstable against one.", "The values with spin–orbit coupling rest on a further run, with no atom moved. All the others leave it out. In our tests on six compounds, our DFT code and VASP differed by 0.01 eV per atom on average in the coupling's effect on the formation energy.", "The hull is built from a list of measured and predicted phases of these elements, in the same method. Most of those were relaxed by a learned potential and then loosely by DFT, which in a few left the potential's cell as it was.", "In our tests the cohesive energies of 22 transition metals missed by 0.4 eV per atom on average, and a compound carries its elements' errors in proportion.", "The states at the Fermi level are averaged over about 0.1 eV.", "A label such as Pt1 counts that element's sites, in the structure's order.", "The formation energy is relative to fcc Pd (ferromagnetic in r²SCAN, unlike the real metal; the moments lower that metal by about 10 meV per Pd atom), fcc Pt and grey Sn.", "Our list of phases has no other structure of this formula, so none was compared.", "r²SCAN puts grey tin, the reference for Sn, about 0.1 eV per atom too far below white tin, the metal (against the real difference in Mehl et al., arXiv:2010.07168). So a metal's formation energy can be about 0.1 eV too high for each Sn atom, as our fit to measured intermetallics also finds, with a wide scatter. That changes its energy above the hull only where elemental Sn is a competing phase."], "structure": {"cell": {"a": 3.996, "c": 11.965}, "sites": [["Pd", "1a", 0, 0, 0], ["Pt", "1c", 0.5, 0.5, 0], ["Pt", "2e", 0, 0.5, 0.5], ["Pt", "2h", 0.5, 0.5, 0.3329], ["Pt", "4i", 0, 0.5, 0.1638], ["Sn", "2g", 0, 0, 0.3264]], "relaxed_in": "r²SCAN", "before_relaxation": {"source": "a calculated one from the Alexandria database", "space_group": "P4/mmm", "cell": {"a": 4.022, "c": 12.108}, "sites": [["Pd", "1a", 0, 0, 0], ["Pt", "1c", 0.5, 0.5, 0], ["Pt", "2e", 0, 0.5, 0.5], ["Pt", "2h", 0.5, 0.5, 0.3331], ["Pt", "4i", 0, 0.5, 0.1635], ["Sn", "2g", 0, 0, 0.3271]]}}, "values": {"formation_energy_eV_per_atom": -0.245, "energy_above_hull_meV_per_atom": 36, "cohesive_energy_eV_per_atom": 5.39, "band_gap_eV": 0.0, "states_at_fermi_level_per_eV_per_atom": 1.01, "unenhanced_sommerfeld_coefficient_mJ_per_K2_per_mol_of_atoms": 2.38, "density_g_per_cm3": 18.25, "volume_Å3_per_atom": 15.92, "magnetic_order": "none", "formation_energy_with_spin_orbit_eV_per_atom": -0.22, "band_gap_with_spin_orbit_eV": 0.0, "states_at_fermi_level_with_spin_orbit_per_eV_per_atom": 0.87, "dimensions_of_bonding": 3, "is_polar": false, "nearest_neighbours_Å": {"Pt–Sn": 2.79, "Pd–Pt": 2.8, "Pt–Pt": 2.8}, "neighbours": {"Pd": "12 Pt (8 at 2.80 and 4 at 2.83 Å) [cuboctahedron]", "Pt1": "8 Pt at 2.80 Å and 4 Pd at 2.83 Å [cuboctahedron]", "Pt2": "8 Pt at 2.83 Å and 4 Sn at 2.88 Å [cuboctahedron]", "Pt3": "8 Pt (4 at 2.83 and 4 at 2.84 Å) and 4 Sn at 2.83 Å [cuboctahedron]", "Pt4": "2 Sn at 2.79 Å, 2 Pd at 2.80 Å and 8 Pt (2 at 2.80, 4 at 2.83 and 2 at 2.84 Å) [cuboctahedron]", "Sn": "12 Pt (4 at 2.79, 4 at 2.83 and 4 at 2.88 Å) [cuboctahedron]"}, "shortest_distances_of_other_pairs_Å": {"Pd–Sn": 3.91, "Pd–Pd": 4.0, "Sn–Sn": 4.0}, "lowest_mixture_of_other_formulas": [{"formula": "PdPt5Sn2", "space_group": "Pbam", "share_of_atoms": 0.667, "formation_energy_eV_per_atom": -0.422, "structure_is_from": "Alexandria"}, {"formula": "Pt", "share_of_atoms": 0.333}], "energy_above_that_mixture_meV_per_atom": 36}, "notes_on_the_results": {"notes": ["No lower state came from starting with parallel or opposed spins. The first, coarse run had moments, which died in the relaxation."]}, "run_times": {"relaxation_and_ground_state": ["The learned potential PET-MAD, first guess at the structure, which DFT may not use (12 atoms): 12 s on 4 vCPUs (Intel Xeon).", "Our DFT code, r²SCAN single point, 17 runs (12 atoms): from 6 s (243 k-points, light settings) to 35 s (243 k-points, spin-polarised, light settings) on 4 vCPUs (AMD EPYC), summing to 5.2 min.", "Our DFT code, r²SCAN single point, 4 runs (spin-polarised, light settings): from 11 s to 18 s (both of those: 12 atoms, 243 k-points) on 16 vCPUs (AMD EPYC), summing to 56 s.", "Our DFT code, r²SCAN relaxation, 3 runs (12 atoms, 5 steps): from 12 s to 15 s (both of those: 196 k-points, spin-polarised) on 16 vCPUs (AMD EPYC), summing to 39 s.", "Our DFT code, r²SCAN single point with band energies (12 atoms, 256 k-points, bands at 126 k-points): 14 s on 16 vCPUs (AMD EPYC).", "Our DFT code, r²SCAN single point with density of states (12 atoms, 150 k-points, 1,200-point k-mesh for the density of states): 10 s on 16 vCPUs (AMD EPYC).", "Our DFT code, r²SCAN+SOC single point with density of states (12 atoms, 150 k-points, 1,200-point k-mesh for the density of states): 36 s on 16 vCPUs (AMD EPYC).", "Together these used 63 vCPU-minutes."]}}